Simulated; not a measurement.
{"formula": "Li3RuH7", "space_group": "P4_2/mnm", "property": "band gap", "method": {"name": "HSE06, without phonons or spin–orbit coupling, but for the values that name the coupling", "program": "dft", "known_error": "In our tests on 13 compounds of Ru, Rh or Os without moments, to which it gave under 2.3 eV, HSE06's gap was always wider than the measured one, by 0.35 eV on average."}, "notes": ["If this gap lies between the filled and the empty d levels of Ru, excitations within that shell can absorb light far below it.", "HSE06's band edges were sought on its k-mesh, at points where the ground state's bands lie at or near their edges, and where its own levels pointed to a narrower gap. So a place that symmetry doesn't fix is usually taken from those bands, and is only rough.", "Coordinates of k are in the reciprocal axes of the conventional cell."], "structure": {"cell": {"a": 8.432, "c": 4.884}, "sites": [["Li", "4f", 0.1124, 0.1124, 0], ["Li", "8i", 0.1952, 0.4615, 0], ["Ru", "4g", 0.2058, 0.7942, 0], ["H", "4g", 0.344, 0.656, 0], ["H", "8i", 0.059, 0.6556, 0], ["H", "8j", 0.2512, 0.2512, 0.1847], ["H", "8j", 0.4032, 0.4032, 0.2918]], "relaxed_in": "r²SCAN", "starting_structure": "a guess, made by putting other elements into another crystal's structure, and relaxing or resizing it with learned potentials"}, "values": {"band_gap_eV": 3.83, "gap_type": "indirect, but nearly direct", "valence_top_at": "Γ", "conduction_bottom_at": "near k = (0, 0, 0.27)", "least_direct_gap_eV": 3.86, "least_direct_gap_at": "near k = (0, 0, 0.25)", "band_gap_with_spin_orbit_eV": 3.82}, "ground_state": {"method": "r²SCAN", "program": "dft", "energy_above_hull_meV_per_atom": 0, "band_gap_eV": 2.75, "magnetic_order": "none"}, "notes_on_the_results": {"notes": ["The gap with spin–orbit coupling is HSE06's, less the 0.01 eV that the coupling takes from the gap in r²SCAN on this structure."]}, "run_times": {"this_property": ["HSE06 single point with band energies (44 atoms, 45 k-points, bands at 8 k-points): 27 s on 16 vCPUs (Intel Xeon).", "r²SCAN+SOC single point with band energies (44 atoms, 24 k-points, with a search for the band edges over many further k-points): 7 s on 16 vCPUs (AMD EPYC).", "Together these used 9.1 vCPU-minutes.", "Of these, the runs added for a study of the band edges with spin–orbit coupling (methods run: r²SCAN+SOC) used 1.9 vCPU-minutes.", "A calculation may also rest on runs that weren't added for it."]}}